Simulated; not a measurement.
{"formula": "KSnPS4", "space_group": "P2_1/c", "property": "point defect", "of": {"defect": "Sn on K's site"}, "method": {"name": "r²SCAN supercell at one k-point, searched from several starting structures in PBEsol, corrected for its size, and set against HSE06's band edges", "program": "VASP 6.6.1, with our DFT code for the band edges and the permittivity, and pydefect 0.10.1 for the correction", "known_error": "This sort of defect wasn't checked systematically, but donors' levels deeper than 0.1 eV were 0.4 eV from measured ones on average, and anion vacancies' 0.6 eV; formation energies were 0.5 eV off for Schottky and Frenkel pairs, nearly all in halides, and a like calculation of neutral oxygen vacancies was 0.8 eV off."}, "notes": ["Charges from +3 to −1 were calculated, in a supercell of 56 atoms whose images lie 11.1 Å apart. There, at one mean-value k-point, away from Γ, VASP relaxed 18 defect structures with PBEsol, and then, with r²SCAN, the best at each charge that the defect held. A relaxation stops, often at its first step in the second functional, once it is predicted to gain under 4 meV more in the first or 8 meV in the second, and that gain is counted. One that runs out of steps may have up to 50 meV left. The size correction (after Kumagai and Oba) uses a static permittivity of 7 to 31 by axis.", "The band edges are HSE06's, by our DFT code, 2.6 eV apart. Aligned by the mean electrostatic potential, HSE06's valence-band top lies 0.25 eV below r²SCAN's, and its conduction-band bottom 0.19 eV above r²SCAN's, whose gap is 2.12 eV with the supercell's settings. These values leave out spin–orbit coupling, which narrows the ground state's gap by 0.02 eV. Unless it is said below, a deep level stays put while those edges move, so its depth changes by that edge's shift.", "Only the nearest neighbours are listed, so longer bonds may be left out.", "The remaining notes are on the crystal's structure and ground state.", "The gap in r²SCAN is typically 20 to 30% too narrow, by our tests."], "caution": "Some of these results are doubtful; see the notes after them.", "structure": {"cell": {"a": 6.928, "b": 12.227, "c": 11.417, "beta": 128.96}, "sites": [["K", "4e", 0.1074, 0.1049, 0.3716], ["Sn", "4e", 0.299, 0.6285, 0.6148], ["P", "4e", 0.3437, 0.1621, 0.1336], ["S", "4e", 0.1293, 0.2354, 0.6458], ["S", "4e", 0.127, 0.0833, 0.9276], ["S", "4e", 0.3886, 0.75, 0.8494], ["S", "4e", 0.4911, 0.5466, 0.1963]], "relaxed_in": "r²SCAN", "starting_structure": "a measured one from the Crystallography Open Database"}, "values": {"stable_charges": null, "transition_levels": null, "formation_energy_with_fermi_level_at_valence_band_top_eV": null, "formation_energy_with_fermi_level_in_mid_gap_eV": null}, "ground_state": {"method": "r²SCAN", "program": "our DFT code", "energy_above_hull_meV_per_atom": 0, "magnetic_order": "none"}, "notes_on_the_results": {"notes": ["The defect's levels aren't settled, since at a charge of +3 and −1 the whole cell rearranged. Started from the same rearrangement, the perfect supercell gains nothing that matters in PBEsol, so the rearrangement is the defect's own, and reaches too far for this cell.", "The study goes on without counting those runs of the defect, so none of the numbers below is settled. That leaves no calculated state at a charge of +3, though one there may be stable. It may lie far lower, so any formation energy below may be far too high, and any charge beyond those that were calculated is a guess. As the Fermi level rises through the gap, the defect's charge goes from +1 to −1. (+1/−1) lies 1.66 eV above the valence-band top and 0.90 eV below the conduction-band bottom. It takes more than one electron at once (negative U), and there the charge 0 lies 0.12 eV higher with its electron self-trapped (and its self-interaction taken out).", "At a charge of +1, it has 6 S at 2.62 to 3.47 Å and 1 P at 3.23 Å, where K had 9 S at 3.23 to 3.85 Å and 1 P at 3.69 Å (of which 3 S are now 4.00 to 4.21 Å away), and lies 0.9 Å off the site. At a charge of −1, it has 6 S at 2.50 to 3.97 Å and 1 P at 3.32 Å, where K had 9 S at 3.23 to 3.85 Å and 1 P at 3.69 Å (of which 3 S are now 3.72 to 4.43 Å away), and lies 0.6 Å off the site, and 2 S atoms have moved 0.7 to 0.8 Å off their sites.", "Formation energy, not settled: 0.73 eV with the Fermi level in mid-gap (−0.55 eV at the valence-band top and 0.20 eV at the conduction-band bottom), under the conditions of growth that favour the defect most, with chemical potentials, counted from the elements at 0 K, of −0.42 eV for Sn and −2.54 eV for K, in equilibrium with solid Sn₂P₂S₆ from the Materials Project and solid SnS from the Materials Project. Under the conditions that favour it least, it costs 0.28 eV more. Where the energy is below zero, the defect would form until it had moved the Fermi level.", "At a charge of 0 the defect can capture a hole from the valence-band top, which frees 1.78 eV. Its luminescence isn't settled, since its levels aren't, so these numbers are only for information. The atoms then move, by 6.7 amu^½ Å in mass-weighted distance, and give 1.25 eV to phonons, so the emission peaks at 0.52 eV. Of that relaxation, 0.24 eV is the correction for the cell's size, mostly for the ions' polarisation beyond it. The motion and its forces are only those within the cell. By the forces that set off that motion, the phonons' mean energy is 22 meV, and so the Huang–Rhys factor is 57. That makes the band 0.39 eV wide at half its height in the cold, and 0.62 eV at 300 K. The two states' parabolas cross 0.05 eV up, which is the classical barrier to capture without light. Any error in HSE06's gap passes into these energies. This capture is at the level (+1/0), 1.78 eV above the valence-band top and 0.78 eV below the conduction-band bottom. That isn't among the levels above, since the state at a charge of 0 misses being stable by 0.12 eV where it comes nearest. In that state the electron traps itself. 28% of its orbital is on one P, with 51% in all on four S nearby. The P's 4 bonds to S, of 2.00 to 2.08 Å, lengthen by between 0.01 and 0.53 Å. The P moves 0.19 Å relative to those neighbours.", "At a charge of +3 and −1 at least one starting structure didn't settle, or rearranged the whole cell, and is left out.", "These further numbers aren't settled. States at a charge of +3 and −1 aren't counted, since the whole cell rearranged. If they are counted, then by r²SCAN's own states, at +3, +1, 0 and −1, without the trapped one, (+3/+1) lies 0.46 eV above the valence-band top, and (+1/−1) lies 1.01 eV below the conduction-band bottom.", "The remaining notes are on the crystal's structure and ground state.", "Its volume ends 8% larger than in the measured structure from which it began, which is beyond the usual error."]}, "run_times": {"this_property": ["Our DFT code, r²SCAN single point (28 atoms, 12 k-points): 18 s on 4 vCPUs (Intel Xeon 6975P-C).", "Our DFT code, HSE06 single point with band energies (28 atoms, 12 k-points, bands at 1 k-point): 3.4 min on 32 vCPUs (Intel Xeon).", "Our DFT code, r²SCAN single point with band energies (28 atoms, 45 k-points, bands at 4 k-points): 25 s on 4 vCPUs (AMD EPYC 9R45).", "Our DFT code, r²SCAN DFPT Γ-point phonons, permittivity and Born charges with their ground state (28 atoms, 24 k-points, further k-points of its own for the field's response): 8 s on one H100 GPU.", "Our DFT code, r²SCAN DFPT Γ-point phonons with their ground state (28 atoms, 84 k-points): 4.1 min on 16 vCPUs (AMD EPYC).", "pydefect, finite-size charge corrections, 22 runs: 2 to 3 s each on 4 vCPUs, summing to 63 s.", "Its runs, timed or not, include those on the perfect crystal, and any on an element, but not those behind its hull of competing phases."]}}